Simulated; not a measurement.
{"formula": "Rb4AcNp3O12", "space_group": "Im-3m", "property": "band gap", "method": {"name": "HSE06, without phonons or spin–orbit coupling", "program": "dft", "known_error": "We have no test on such magnets, and in our tests on four magnetic dioxides of actinides HSE06 missed the measured gap by 0.3 eV on average."}, "notes": ["HSE06 with spin–orbit coupling isn't set up here for magnets.", "Spin–orbit coupling, which is left out, splits a partly filled f shell, and may change this gap markedly.", "The remaining notes are on the crystal's structure and ground state.", "A partly filled 5f shell has several states in r²SCAN, and a calculation can end in one that is up to 0.1 eV per atom above the lowest, with another gap and another ranking of the magnetic orders.", "The ground state's moments on neptunium are the spins alone, without the orbital moments that spin–orbit coupling brings. The real moments on neptunium, and their order, may be quite different, or they may vanish.", "r²SCAN puts the filled 5f levels of neptunium too high and the empty ones too low, so the real gap may be much wider than r²SCAN's, as it was by 1.5 to 2 eV in our tests of three dioxides.", "The ground state's band edges weren't searched for again with spin–orbit coupling, so its gap with that may be too wide. The ground state's two gaps alone don't show whether spin–orbit coupling has inverted the bands.", "r²SCAN can choose the wrong magnetic order, or give one to a crystal that really has none."], "caution": "Some of these results are doubtful; see the notes after them.", "values": {"band_gap_eV": 2.92, "gap_type": null, "least_direct_gap_eV": null, "band_gap_with_spin_orbit_eV": null}, "structure": {"cell": {"a": 8.79}, "sites": [["Rb", "8c", 0.25, 0.25, 0.25], ["Ac", "2a", 0, 0, 0], ["Np", "6b", 0, 0.5, 0.5], ["O", "12d", 0.25, 0, 0.5], ["O", "12e", 0.277, 0, 0]], "relaxed_in": "r²SCAN", "starting_structure": "a calculated one from the Alexandria database"}, "ground_state": {"method": "r²SCAN", "program": "dft", "energy_above_hull_meV_per_atom": 36, "band_gap_eV": 0.64, "band_gap_with_spin_orbit_eV": 0.37, "magnetic_order": "antiferromagnetic", "kind_of_order_is_decided_in_this_method": false}, "notes_on_the_results": {"notes": ["Whether the gap is direct is left open, since the calculated cell, of 40 atoms, is nearly 8 copies of a smaller one, whose bands it folds together.", "HSE06's state is the lower of two that were found with the d or f orbitals filled differently, by 3 meV per atom.", "The remaining notes are on the crystal's structure and ground state.", "The magnetic order is undecided, since the lowest states are too close to rank with confidence.", "The gap depends on the order: in r²SCAN and on the same k-points, another state, with a net moment of 2.0 μB per formula unit, has a gap that is 0.15 eV narrower.", "In its magnetic order, a distortion shifts atoms by up to 0.09 Å, which is averaged out in the structure that is given."]}, "run_times": {"this_property": ["HSE06 single point with band energies, 2 runs (40 atoms, 8 k-points, bands at 2 k-points, spin-polarised): 11 to 13 min each on 32 vCPUs.", "PBEsol+U single point, 2 runs (40 atoms, 4 k-points, spin-polarised): 60 to 95 s each on 4 vCPUs (Intel Xeon).", "PBEsol+U search for the lowest filling of the orbitals (40 atoms, 4 k-points, spin-polarised, light settings): 15 min on 4 vCPUs (Intel Xeon).", "Together these used 14 vCPU-hours."]}}